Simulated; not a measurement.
{"formula": "IrSbS", "space_group": "Pbca", "property": "point defect", "of": {"defect": "interstitial H"}, "method": {"name": "r²SCAN supercell at one k-point, searched from several starting structures in PBEsol, corrected for its size, and set against HSE06's band edges", "program": "VASP 6.6.1, with our DFT code for the band edges and the permittivity, and pydefect 0.10.1 for the correction", "known_error": "Hydrogen's levels were 0.07 eV from measured ones on average in eight semiconductors; formation energies were 0.5 eV off for Schottky and Frenkel pairs, nearly all in halides, and a like calculation of neutral oxygen vacancies was 0.8 eV off."}, "notes": ["Charges from +1 to −1 were calculated, in a supercell of 96 atoms whose images lie 12.3 Å apart. There, at one mean-value k-point, away from Γ, VASP relaxed 13 defect structures with PBEsol, and then, with r²SCAN, the best at each charge that the defect held. A relaxation stops, often at its first step in the second functional, once it is predicted to gain under 4 meV more in the first or 8 meV in the second, and that gain is counted. One that runs out of steps may have up to 50 meV left. The size correction (after Kumagai and Oba) uses a static permittivity of 17.3 to 19.3 by axis.", "H₂ is taken as no richer than at 1000 K and 1 bar, and all else is at 0 K. Steam and hydrogen's other gaseous compounds are counted only as solids at 0 K, so in a crystal that hydrogen reduces easily the true formation energy is higher.", "Only its likeliest places were calculated, so a lower one may have been missed. Only the nearest neighbours are listed, so longer bonds may be left out.", "The remaining notes are on the crystal's structure and ground state.", "The gap in r²SCAN is typically 20 to 30% too narrow, by our tests."], "caution": "Some of these results are doubtful; see the notes after them.", "values": {"host_band_gap_eV": 2.08, "stable_charges": [1, -1], "transition_levels": [{"charges": "+1/-1", "above_valence_band_eV": 1.68, "below_conduction_band_eV": 0.41}], "formation_energy_with_fermi_level_at_valence_band_top_eV": {"+1": 0.65, "0": 2.59, "-1": 4.0}, "formation_energy_with_fermi_level_in_mid_gap_eV": 1.69, "growth_for_these_energies": {"favours_the_defect": "most", "chemical_potentials_from_elements_at_0_K_eV": {"H": -0.71}, "in_equilibrium_with": ["H₂ gas at 1000 K and 1 bar"]}, "capture_of_a_carrier": {"charge_before": -1, "captures": "hole", "zero_phonon_line_eV": 1.41, "relaxation_energy_eV": 0.34, "mean_phonon_energy_meV": null, "huang_rhys_factor": null, "classical_barrier_to_nonradiative_capture_eV": null, "emission_peak_if_radiative_eV": 1.07, "emission_width_at_300_K_eV": 0.43}}, "structure": {"cell": {"a": 6.074, "b": 6.159, "c": 12.189}, "sites": [["Ir", "8c", 0.0102, 0.1755, 0.1202], ["Sb", "8c", 0.118, 0.061, 0.3203], ["S", "8c", 0.1226, 0.6905, 0.5675]], "relaxed_in": "r²SCAN", "starting_structure": "a guess, made by putting other elements into another crystal's structure, and relaxing or resizing it with learned potentials"}, "ground_state": {"method": "r²SCAN", "program": "our DFT code", "energy_above_hull_meV_per_atom": 0, "magnetic_order": "none"}, "notes_on_the_results": {"notes": ["Aligned by the mean electrostatic potential, HSE06's valence-band top lies 0.47 eV below r²SCAN's, and its conduction-band bottom 0.20 eV above r²SCAN's, whose gap is 1.42 eV with the supercell's settings. These values leave out spin–orbit coupling, which hardly changes the ground state's gap. Unless it is said below, a deep level stays put while those edges move, so its depth changes by that edge's shift.", "The level (+1/−1) takes more than one electron at once (negative U), and there the charge 0 lies 0.27 eV higher.", "At a charge of +1, it has 1 Ir at 1.58 Å. At a charge of −1, it has 1 Ir at 1.62 Å and 1 S at 1.67 Å.", "At a charge of −1 the defect can capture a hole from the valence-band top, which frees 1.41 eV. The atoms then rearrange, by 8.7 amu^½ Å in mass-weighted distance, and give 0.34 eV to phonons, so the emission peaks at 1.07 eV. Of that relaxation, 0.02 eV is the correction for the cell's size, mostly for the ions' polarisation beyond it. The motion and its forces are only those within the cell. An atom moves by 1.5 Å or more, so that distance is too long if a like site lies nearer. By the forces that set off that motion, the phonons' mean energy is 93 meV, and so the Huang–Rhys factor is 3.6. That makes the band 0.42 eV wide at half its height in the cold, and 0.43 eV at 300 K. The two states' parabolas cross 0.85 eV up, which is the classical barrier to capture without light. Any error in HSE06's gap passes into these energies. This capture is at the level (0/−1), 1.41 eV above the valence-band top and 0.67 eV below the conduction-band bottom. That isn't among the levels above, since the state at a charge of 0 misses being stable by 0.27 eV where it comes nearest. In that state, with one unpaired electron and 30% of the atoms' spin on two Ir, it has 1 Ir at 1.56 Å. One pair of parabolas doesn't describe so long a move, so the phonons' energy, the Huang–Rhys factor and the barrier can't be trusted. In our tests in GaN, this method's emission peaks were 0.15 to 0.9 eV too low.", "Another form of this crystal is 4 meV per atom lower, so this one may be unstable to a distortion that this supercell can't hold."]}, "run_times": {"this_property": ["Our DFT code, r²SCAN single point (24 atoms, 24 k-points): 16 s on 4 vCPUs (AMD EPYC).", "Our DFT code, HSE06 single point with band energies (24 atoms, 75 k-points, bands at 6 k-points): 7.0 min on 32 vCPUs (AMD EPYC).", "Our DFT code, r²SCAN single point with band energies (24 atoms, 75 k-points, bands at 4 k-points): 9 s on 16 vCPUs (AMD EPYC).", "Our DFT code, r²SCAN DFPT Γ-point phonons, permittivity and Born charges with their ground state (24 atoms, 48 k-points, further k-points of its own for the field's response): 2.7 min on 16 vCPUs (AMD EPYC).", "pydefect, finite-size charge corrections, 14 runs: 1 to 3 s each on 4 vCPUs, summing to 31 s.", "Its runs, timed or not, include those on the perfect crystal, and any on an element, but not those behind its hull of competing phases."]}}